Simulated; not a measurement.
{"material": "Fe(110) on MoC(10−11) (tungsten carbide structure)", "family": "metal films on conducting carbides and nitrides", "design": {"metal": "Fe(110)", "substrate": "MoC(10-11)"}, "interface": "Fe(110) on MoC(10−11) (tungsten carbide structure)", "metal_structure": "bcc", "model": "A clean film on a clean face, at 0 K. It is strained to a common cell with at least six of its atoms to a layer, and never to a smaller one or a multiple of that, even where the two lattices match, so it usually meets the face at many different sites. The work of adhesion is the work to part them, or twice the metal's surface energy if that is less. The contact angle follows from it by the Young–Dupré equation.", "method": "r²SCAN+rVV10 with PAW at 450 eV, in the DFT code. The learned potential PET-MAD searched for the face's reconstruction and the film's placing, and DFT relaxed the lowest that it found, with the ceramic's lower half held and the film's outer layers rigid. There is no dipole correction. Each material's crystal and surface energy, and an insulator's band edges, were calculated once beforehand, and aren't among this design's timed runs.", "check_against_measurements": {"summary": "The work of adhesion was compared with published wetting, mostly read at second hand (Samsonov 1980, Xiao 1996, Nicholas 1998, Frage 2002, and others). Nearly all is of liquid drops, whose works were divided by 0.78, the median ratio of the liquids' measured tensions to the calculated surface energies. Only six pairs on these crystals were scored, too few for a verdict. Changes between Ag, Cu, Co and Ni on TiN were 0.89 J/m² off, against 1.68 for predicting none. The one change of substrate was 2.7 J/m² off, against a single doubtful angle for Co on ZrN, so the least change is supported only for a change of metal. On TiN and TiC, Ag, Cu, Co and Sn came out 0.5 to 1.2 J/m² too high. Pairs that reacted in the laboratory or were disputed were left out, though some are allowed here, such as Co on TiC. The angle was not scored, and the height is unchecked. Those six are all on the rock salt structure. Two that were found later, Cu on Mo₂C and Ag on Ti₂SnC, were missed by 0.1 and 0.2 J/m². The second was calculated to wet fully, so its value is just twice silver's surface energy. The other structures are unchecked, as are films of Sb, Bi and compounds.", "properties": {"work of adhesion": {"bar": "missed, with an error in a change of 1.30 J/m² where at most 0.45 was allowed, on 4 independent changes where 8 were needed", "least_change_taken_as_resolved": "1.5 J/m²"}}}, "warnings": ["PET-MAD has no spin and distorts iron films, so this placing is little better than random. A defect left in the film can lower the work by about 0.25 J/m².", "The pair was screened for reactions by a potential with no spin, which can miss this metal's."], "work_of_adhesion_J_per_m2": 4.33, "work_to_part_J_per_m2": 4.33, "work_to_part_before_sides_relax_J_per_m2": 4.68, "work_to_part_by_PET_MAD_J_per_m2": 5.25, "given_back_as_sides_relax_J_per_m2": {"film": 0.24, "ceramic": 0.11}, "contact_angle_degrees": 58, "metal_surface_energy_J_per_m2": 2.84, "ceramic_surface_energy_mean_of_both_faces_J_per_m2": 3.87, "first_layer_above_highest_ceramic_atom_angstrom": 2.02, "first_layer_to_nearest_ceramic_atom": {"Fe–C": {"least_angstrom": 2.16, "mean_angstrom": 2.61, "film_atoms": 8, "film_atoms_near_the_least": 4, "near_means_within_angstrom": 0.35}, "Fe–Mo": {"least_angstrom": 2.35, "mean_angstrom": 2.56, "film_atoms": 8, "film_atoms_near_the_least": 5, "near_means_within_angstrom": 0.35}}, "in_the_top_angstrom_of_a_cell_of_the_bare_face": "1 Mo and 1 C", "area_angstrom2": 43.9, "film_principal_strains": [0.0111, -0.0584], "angle_as_laid_between_film_shortest_in_plane_bond_and_face_shortest_repeat_degrees": 11.3, "k_mesh": [5, 4, 1], "crystals": ["MoC is indexed in P-6m2, with a = 2.906 Å, c = 2.815 Å, as DFT relaxed it. It started from the Materials Project's entry mp-2305, which PET-MAD relaxed first."], "structure_relaxed_by_PET_MAD": {"cell_angstrom": [[-5.089, 2.712, 0.0], [-6.004, -5.424, 0.0], [0.0, 0.0, 26.451]], "elements": ["C", "C", "C", "C", "Mo", "Mo", "Mo", "Mo", "C", "C", "C", "C", "Mo", "Mo", "Mo", "Mo", "C", "C", "C", "C", "Mo", "Mo", "Mo", "Mo", "C", "C", "C", "C", "Mo", "Mo", "Mo", "Mo", "C", "C", "C", "C", "Mo", "Mo", "Mo", "Mo", "Fe", "Fe", "Fe", "Fe", "Fe", "Fe", "Fe", "Fe", "Fe", "Fe", "Fe", "Fe", "Fe", "Fe", "Fe", "Fe", "Fe", "Fe", "Fe", "Fe", "Fe", "Fe", "Fe", "Fe", "Fe", "Fe", "Fe", "Fe", "Fe", "Fe", "Fe", "Fe"], "positions_angstrom": [[-6.044, -2.326, 5.5], [-10.09, -2.326, 5.5], [-3.042, 0.386, 5.5], [-7.088, 0.386, 5.5], [-3.876, -1.492, 5.746], [-7.922, -1.492, 5.746], [-6.878, -4.204, 5.746], [-4.92, 1.22, 5.746], [-4.869, -0.317, 7.317], [-3.826, -3.03, 7.317], [-7.872, -3.03, 7.317], [-0.824, -0.317, 7.317], [-5.87, -2.259, 7.6], [-9.916, -2.259, 7.6], [-2.868, 0.453, 7.6], [-6.914, 0.453, 7.6], [-6.855, -1.081, 9.179], [-5.811, -3.793, 9.179], [-3.852, 1.631, 9.179], [-2.809, -1.081, 9.179], [-4.82, -0.301, 9.493], [-3.771, -3.011, 9.498], [-7.818, -3.008, 9.499], [-0.779, -0.295, 9.495], [-4.738, -1.836, 11.061], [-8.767, -1.822, 11.065], [-1.741, 0.893, 11.058], [-5.804, 0.885, 11.031], [-6.748, -1.063, 11.393], [-5.698, -3.758, 11.385], [-3.765, 1.674, 11.36], [-2.751, -1.051, 11.376], [-6.629, -2.611, 12.991], [-10.732, -2.546, 12.926], [-3.752, 0.15, 12.893], [-7.721, 0.073, 13.003], [-4.647, -1.812, 13.329], [-8.659, -1.85, 13.297], [-1.683, 0.912, 13.259], [-5.8, 1.003, 13.174], [-9.101, -1.016, 15.494], [-10.848, -2.619, 14.927], [-13.198, -3.315, 15.279], [-15.487, -4.169, 15.712], [-11.467, -0.181, 15.006], [-13.696, -0.742, 15.401], [-10.123, -4.945, 14.768], [-12.836, -5.778, 15.034], [-7.571, -2.094, 16.965], [-9.908, -2.618, 17.157], [-11.586, -4.094, 16.665], [-13.887, -5.015, 17.025], [-10.468, -0.331, 17.173], [-12.165, -1.817, 16.825], [-14.528, -2.427, 17.091], [-16.898, -3.483, 17.197], [-8.821, -0.718, 18.933], [-10.958, -1.735, 18.933], [-13.096, -2.752, 18.933], [-15.233, -3.769, 18.933], [-11.366, 0.638, 18.933], [-13.503, -0.379, 18.933], [-10.551, -4.108, 18.933], [-12.688, -5.125, 18.933], [-7.549, -1.396, 20.951], [-9.686, -2.413, 20.951], [-11.823, -3.43, 20.951], [-13.96, -4.447, 20.951], [-10.093, -0.04, 20.951], [-12.231, -1.057, 20.951], [-14.368, -2.074, 20.951], [-16.505, -3.091, 20.951]]}, "structure_relaxed_by_DFT": {"cell_angstrom": [[-5.089, 2.712, 0.0], [-6.004, -5.424, 0.0], [0.0, 0.0, 26.451]], "elements": ["C", "C", "C", "C", "Mo", "Mo", "Mo", "Mo", "C", "C", "C", "C", "Mo", "Mo", "Mo", "Mo", "C", "C", "C", "C", "Mo", "Mo", "Mo", "Mo", "C", "C", "C", "C", "Mo", "Mo", "Mo", "Mo", "C", "C", "C", "C", "Mo", "Mo", "Mo", "Mo", "Fe", "Fe", "Fe", "Fe", "Fe", "Fe", "Fe", "Fe", "Fe", "Fe", "Fe", "Fe", "Fe", "Fe", "Fe", "Fe", "Fe", "Fe", "Fe", "Fe", "Fe", "Fe", "Fe", "Fe", "Fe", "Fe", "Fe", "Fe", "Fe", "Fe", "Fe", "Fe"], "positions_angstrom": [[-6.044, -2.326, 5.5], [-10.09, -2.326, 5.5], [-3.042, 0.386, 5.5], [-7.088, 0.386, 5.5], [-3.876, -1.492, 5.746], [-7.922, -1.492, 5.746], [-6.878, -4.204, 5.746], [-4.92, 1.22, 5.746], [-4.869, -0.317, 7.317], [-3.826, -3.03, 7.317], [-7.872, -3.03, 7.317], [-0.824, -0.317, 7.317], [-5.87, -2.259, 7.6], [-9.916, -2.259, 7.6], [-2.868, 0.453, 7.6], [-6.914, 0.453, 7.6], [-6.855, -1.081, 9.179], [-5.811, -3.793, 9.179], [-3.852, 1.631, 9.179], [-2.809, -1.081, 9.179], [-4.822, -0.301, 9.488], [-3.775, -3.01, 9.492], [-7.823, -3.006, 9.49], [-0.776, -0.298, 9.487], [-4.765, -1.836, 11.051], [-8.807, -1.827, 11.064], [-1.766, 0.88, 11.037], [-5.815, 0.873, 11.03], [-6.798, -1.061, 11.382], [-5.739, -3.766, 11.378], [-3.788, 1.662, 11.368], [-2.754, -1.058, 11.38], [-6.724, -2.6, 12.995], [-10.777, -2.598, 12.956], [-3.734, 0.149, 12.977], [-7.77, 0.118, 13.054], [-4.733, -1.76, 13.217], [-8.762, -1.838, 13.255], [-1.684, 0.883, 13.172], [-5.762, 0.918, 13.154], [-9.016, -1.781, 15.587], [-11.101, -2.748, 15.103], [-13.336, -3.759, 15.181], [-15.376, -4.934, 15.487], [-11.58, -0.327, 15.095], [-13.768, -1.366, 15.363], [-10.683, -5.25, 15.266], [-12.938, -6.098, 15.086], [-7.72, -2.477, 17.39], [-9.911, -3.48, 17.357], [-12.028, -4.478, 17.29], [-14.132, -5.51, 17.403], [-10.342, -1.081, 17.391], [-12.426, -2.129, 17.298], [-14.561, -3.137, 17.332], [-16.73, -4.122, 17.333], [-9.024, -1.771, 19.394], [-11.161, -2.788, 19.394], [-13.298, -3.805, 19.394], [-15.436, -4.822, 19.394], [-11.569, -0.415, 19.394], [-13.706, -1.432, 19.394], [-10.754, -5.161, 19.394], [-12.891, -6.178, 19.394], [-7.752, -2.449, 21.413], [-9.889, -3.466, 21.413], [-12.026, -4.483, 21.413], [-14.163, -5.5, 21.413], [-10.296, -1.093, 21.413], [-12.434, -2.11, 21.413], [-14.571, -3.127, 21.413], [-16.708, -4.144, 21.413]]}, "run_times": ["search of a film's placings with PET-MAD (72 atoms): 56 s on 16 vCPUs (AMD EPYC).", "r²SCAN+rVV10 relaxation of a slab, 7 runs (32 to 72 atoms): 167 to 2,334 s each on 16 vCPUs (Intel Xeon)."]}